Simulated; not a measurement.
{"formula": "Y2Ru3IrGe4", "space_group": "P-4m2", "property": "relaxed structure and formation energy", "method": {"name": "r²SCAN", "program": "dft", "known_error": "On alloys and other crystals with few anions or none in our tests, it missed measured formation enthalpies by 0.05 eV per atom and volumes by 1.5% on average. Its competing phases and elements may have used any of our builds. Put on one zero, their energies agreed within 0.13 meV per atom in nine of ten, but about one magnetic run in fifty ended in another state."}, "notes": ["A learned potential took the relaxation's first steps, and DFT finished it. No distortion of lower symmetry was looked for, except any that an order of spins or orbitals brings, so the crystal may be unstable against one.", "The values with spin–orbit coupling rest on a further run, with no atom moved. All the others leave it out.", "The hull is built from a list of measured and predicted phases of these elements, in the same method. Most of those were relaxed by a learned potential and then loosely by DFT, which in a few left the potential's cell as it was.", "In our tests the cohesive energies of 22 transition metals missed by 0.4 eV per atom on average, and a compound carries its elements' errors in proportion.", "The states at the Fermi level are averaged over about 0.1 eV.", "A label such as Ru1 counts that element's sites, in the structure's order.", "The formation energy is relative to hcp Y (ferromagnetic in r²SCAN, unlike the real metal; the moments lower that metal by about 40 meV per Y atom), hcp Ru, fcc Ir and diamond Ge.", "Our list of phases has no other structure of this formula, so none was compared."], "values": {"formation_energy_eV_per_atom": -0.757, "energy_above_hull_meV_per_atom": 0, "cohesive_energy_eV_per_atom": 5.73, "band_gap_eV": 0.0, "states_at_fermi_level_per_eV_per_atom": 0.41, "unenhanced_sommerfeld_coefficient_mJ_per_K2_per_mol_of_atoms": 0.96, "density_g_per_cm3": 9.09, "volume_Å3_per_atom": 17.6, "magnetic_order": "none", "formation_energy_with_spin_orbit_eV_per_atom": -0.751, "band_gap_with_spin_orbit_eV": 0.0, "states_at_fermi_level_with_spin_orbit_per_eV_per_atom": 0.41, "dimensions_of_bonding": 3, "is_polar": false, "nearest_neighbours_Å": {"Ru–Ge": 2.42, "Ir–Ge": 2.44, "Y–Ru": 3.23}, "neighbours": {"Y": "6 Ru (4 at 3.23 and 2 at 3.28 Å), 8 Ge at 3.24 Å and 2 Ir at 3.28 Å [1 more Ge at 3.62 Å]", "Ru1 and Ru2": "4 Ge at 2.42 Å, 4 Ru at 2.98 Å and 4 Y at 3.23 Å", "Ru3": "4 Ge at 2.44 Å, 4 Ir at 2.98 Å and 4 Y at 3.28 Å", "Ir": "4 Ge at 2.44 Å, 4 Ru at 2.98 Å and 4 Y at 3.28 Å", "Ge1": "2 Ru at 2.44 Å, 2 Ir at 2.44 Å, 1 Ge at 2.55 Å and 4 Y at 3.24 Å [1 more Y at 3.73 Å]", "Ge2": "4 Ru at 2.42 Å, 1 Ge at 2.55 Å and 4 Y at 3.24 Å [1 more Y at 3.62 Å]"}, "lowest_mixture_of_other_formulas": [{"formula": "YRu2Ge2", "space_group": "I4/mmm", "share_of_atoms": 0.5, "formation_energy_eV_per_atom": -0.705, "structure_is_from": "the Materials Project"}, {"formula": "YRuIrGe2", "space_group": "I-4m2", "share_of_atoms": 0.5, "formation_energy_eV_per_atom": -0.804, "structure_is_by_analogy": true}], "energy_above_that_mixture_meV_per_atom": -2}, "structure": {"cell": {"a": 4.216, "c": 9.902}, "sites": [["Y", "2g", 0, 0.5, 0.2468], ["Ru", "1a", 0, 0, 0], ["Ru", "1b", 0.5, 0.5, 0], ["Ru", "1c", 0.5, 0.5, 0.5], ["Ir", "1d", 0, 0, 0.5], ["Ge", "2g", 0, 0.5, 0.6238], ["Ge", "2g", 0, 0.5, 0.8809]], "relaxed_in": "r²SCAN", "before_relaxation": {"source": "a guess, made by putting other elements into another crystal's structure, and relaxing or resizing it with learned potentials", "space_group": "P-4m2", "cell": {"a": 4.213, "c": 9.899}, "sites": [["Y", "2g", 0, 0.5, 0.2493], ["Ru", "1a", 0, 0, 0], ["Ru", "1b", 0.5, 0.5, 0], ["Ru", "1c", 0.5, 0.5, 0.5], ["Ir", "1d", 0, 0, 0.5], ["Ge", "2g", 0, 0.5, 0.6234], ["Ge", "2g", 0, 0.5, 0.881]]}}, "notes_on_the_results": {"notes": ["The relaxed crystal is itself among the listed phases, one built by analogy with a form of La₂Rh₃IrGe₄.", "No lower state came from starting with parallel or opposed spins."]}, "run_times": {"relaxation_and_ground_state": ["The learned potential PET-MAD, first guess at the structure, which DFT may not use (10 atoms): 14 s on 4 vCPUs (AMD EPYC).", "r²SCAN single point, 10 runs (10 atoms): from 12 s (196 k-points, light settings) to 25 s (486 k-points) on 4 vCPUs (AMD EPYC), summing to 3.2 min.", "r²SCAN single point, 2 runs (20 atoms, 108 k-points, spin-polarised, light settings): 24 to 25 s each on 16 vCPUs (AMD EPYC).", "r²SCAN relaxation (10 atoms, 256 k-points, 5 steps): 13 s on 16 vCPUs (AMD EPYC).", "r²SCAN single point with band energies (10 atoms, 256 k-points, bands at 126 k-points): 11 s on 16 vCPUs (AMD EPYC).", "r²SCAN single point with density of states (10 atoms, 147 k-points, 1,176-point k-mesh for the density of states): 35 s on 4 vCPUs (AMD EPYC).", "r²SCAN+SOC single point with density of states (10 atoms, 147 k-points, 1,176-point k-mesh for the density of states): 37 s on 16 vCPUs (AMD EPYC).", "Together these used 45 vCPU-minutes."]}}